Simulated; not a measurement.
{"formula": "La3Ge3Br2", "space_group": "C2/m", "property": "electric field gradients and quadrupole couplings", "method": {"name": "r²SCAN+rVV10", "program": "dft", "known_error": "In our tests on 74 crystals, 83 quadrupole couplings of various elements lay typically 10% from the measured ones, and within 25% four times in five, though small ones can be far off."}, "notes": ["The gradients are for atoms at rest. Vzz is the tensor's principal value of largest size. A coupling is the size of eQVzz/h, for the isotope's tabulated quadrupole moment Q (Stone, IAEA, INDC(NDS)-0833, 2021). A site's number counts its element's sites in the structure's order."], "structure": {"cell": {"a": 18.658, "b": 4.337, "c": 10.878, "beta": 98.07}, "sites": [["La", "4i", 0.0312, 0, 0.3307], ["La", "4i", 0.1125, 0, 0.9888], ["La", "4i", 0.1771, 0, 0.6467], ["Ge", "4i", 0.4076, 0, 0.2199], ["Ge", "4i", 0.4323, 0, 0.4552], ["Ge", "4i", 0.4769, 0, 0.8843], ["Br", "4i", 0.2008, 0, 0.3692], ["Br", "4i", 0.2753, 0, 0.8913]], "relaxed_in": "r²SCAN+rVV10", "starting_structure": "a measured one from the Crystallography Open Database"}, "values": {"sites": {"La1": {"Vzz_1e21_V_per_m2": -6.11, "asymmetry": 0.28, "isotope": "139La", "quadrupole_coupling_size_MHz": 30.4, "highest_NQR_line_MHz": 6.47}, "La2": {"Vzz_1e21_V_per_m2": 2.65, "asymmetry": 0.41, "isotope": "139La", "quadrupole_coupling_size_MHz": 13.2, "highest_NQR_line_MHz": 2.78}, "La3": {"Vzz_1e21_V_per_m2": -4.41, "asymmetry": 0.21, "isotope": "139La", "quadrupole_coupling_size_MHz": 22.0, "highest_NQR_line_MHz": 4.69}, "Ge1": {"Vzz_1e21_V_per_m2": -10.0, "asymmetry": 0.59, "isotope": "73Ge", "quadrupole_coupling_size_MHz": 47.5, "highest_NQR_line_MHz": 7.69}, "Ge2": {"Vzz_1e21_V_per_m2": -11.9, "asymmetry": 0.55, "isotope": "73Ge", "quadrupole_coupling_size_MHz": 56.3, "highest_NQR_line_MHz": 9.15}, "Ge3": {"Vzz_1e21_V_per_m2": -9.44, "asymmetry": 0.24, "isotope": "73Ge", "quadrupole_coupling_size_MHz": 44.8, "highest_NQR_line_MHz": 7.42}, "Br1": {"Vzz_1e21_V_per_m2": 6.42, "asymmetry": 0.2, "Vzz_axis": "towards a neighbouring La", "isotope": "79Br", "quadrupole_coupling_size_MHz": 47.9, "highest_NQR_line_MHz": 24.1}, "Br2": {"Vzz_1e21_V_per_m2": 11.1, "asymmetry": 0.45, "Vzz_axis": "at 31° to its shortest bond (to La)", "isotope": "79Br", "quadrupole_coupling_size_MHz": 82.7, "highest_NQR_line_MHz": 42.7}}}, "ground_state": {"method": "r²SCAN+rVV10", "program": "dft", "energy_above_hull_meV_per_atom": 0, "magnetic_order": "none"}, "notes_on_the_results": {"notes": ["By Löwdin's projections, Br1's p orbital along the axis of Vzz holds 1.73 electrons, and the two across it 1.81 each on average; Br2's p orbital along the axis of Vzz holds 1.71 electrons, and the two across it 1.82 each on average. These counts move charge from anions to cations, so they compare only between sites with like neighbours, and to about 0.03 electron. In our tests an imbalance of under 0.2 electron followed the gradient poorly.", "At La1, La2, La3, Ge1, Ge2 and Ge3, a coarser mesh of k-points may change the gradient by up to a quarter, or by 0.04 × 10²¹ V/m² where it is small."]}, "run_times": {"this_property": ["r²SCAN+rVV10 single point with electric field gradients, 2 runs (16 atoms): 22 s (240 k-points) and 44 s (450 k-points) on 16 vCPUs (AMD EPYC).", "r²SCAN+rVV10 single point (16 atoms, 240 k-points): 39 s on 16 vCPUs (AMD EPYC).", "Together these used 28 vCPU-minutes."]}}